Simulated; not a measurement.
{"step": "Ru(C2H5)Cp(CO)2* → RuCp(CO)2* + C2H5*", "covered_by": "NH*, 15 in the cell, or 8.9 a nm²", "abbreviations": {"Cp": "cyclopentadienyl, C5H5"}, "face": "Ru(10-15)", "about": "Part of a network of reactions for the thermal atomic layer deposition of Ru on itself. The slab was cut from the crystal at rev-vdW-DF2's lattice (a = 2.711, c = 4.276 Å), and is 7.2 Å thick, with its lowest 50% of atoms held. It has narrow (0001) terraces, between steps of both close-packed sorts. In rev-vdW-DF2's tests of this slab with Cl, CO and an adatom, a finer k-mesh than the energies' moved an energy of adsorption by up to 0.01 eV (0.6%), a wider cell (where the site was the same) by 0.01 eV (0.6%), and more held layers by 0.13 eV (7.0%), where the percentages are of those energies' mean size.", "method": "Plane-wave PAW DFT in our DFT code. rev-vdW-DF2 made the structures and vibrations, from starts that learned potentials proposed, and r²SCAN+rVV10, optB88-vdW and RPBE are single points on those structures. optB88-vdW is close kin to rev-vdW-DF2, so their agreement shows little. RPBE has no dispersion, so it binds large fragments too weakly, to the slab and to each other. A star marks what is adsorbed. Energies are electronic, with no zero-point energy unless they say so. PET-MAD ran with D3 dispersion. The slab is Ru100, with its lowest 50 atoms held, in a cell of 1.69 nm² by 25 Å, with a dipole correction. Its k-mesh is 2×2 shifted for structures and 2×2 shifted for energies, which are extrapolated from a Gaussian smearing of 0.2 eV. Each energy had a search for lower electronic states. rev-vdW-DF2's also tested for a magnet, and the other methods have spin only where it found one. In a bond or a structure the slab's atoms are marked (s) and the layer's (l), and z is from the slab's highest atom under the layer alone. Atoms count as bonded within 1.22 times the sum of their covalent radii plus 0.1 Å, and hollows of different stacking aren't told apart. Wavenumbers are with the slab held still, so by the reduced mass the stretch of a bond to one of its atoms is too low, by up to about half where that atom is much the lighter. The layer is held still too, so the stretch of a heavy atom's bond to one of its light atoms can be several times too low. The layer's copies are spectators, and whatever the equation names is added to them. Every structure has that same count, which stay whole on the slab but are arranged anew, and its energy is taken against the layer alone, as its own search arranged it, which needn't be the lowest way. What is added can squeeze the spectators into the rest of a small cell, which can cost more than on a wide face at this coverage. Only a metal atom that is added, bare or in a complex, may bond to spectators, and not if one of its ligands is their like. Any other bond to one counts as another species, and so as another step. Whether such a layer would form, or last at a process's temperature, isn't tested here. Each reactant and product is at its lowest found, in a cell of its own with the whole layer. But Ru(C2H5)Cp(CO)2* was sought by landing the free molecule, so a lower form may lie behind a barrier. A path may pass through such a form, and the values still count from the given one.", "the_layer_alone_in_rev-vdW-DF2": {"copies_by_their_bonds": {"N to 3 Ru": 11, "N to 2 Ru": 2, "N to 4 Ru": 2}}, "search": "The learned potential PET-MAD began 18 scans and 40 guesses with the bonds half made, tried tops in 96 further arrangements of the spectators, and refined the lowest. DFT tried 2 of its lowest paths, and a lower one may exist. Moves between sites, of the spectators too, are taken to be faster than the step.", "known_errors": ["Against 15 barriers of small molecules on Ru, Rh, Ir and NiAl, derived from measurements (three are those of functionals that match molecular beams, one of them RPBE), the mean absolute error was 0.41 eV (46% of the mean size) in rev-vdW-DF2, 0.50 (55%) in r²SCAN+rVV10, 0.35 (39%) in optB88-vdW and 0.16 (18%) in RPBE. On average rev-vdW-DF2 put the 7 from the gas 0.56 eV (77%) too low, the 5 splittings on the surface 0.29 eV (31%) too low and the 3 recombinations 0.28 eV (22%) too high. In rev-vdW-DF2, 29 differences between them of over 0.2 eV (0.87 on average) were 58% off, and 86% had the right sign. So rev-vdW-DF2 missed our pass mark (0.2 eV and 25%, with differences under 50% off and 85% right in sign). RPBE met it. Trends between faces are barely tested. No measured case had a halogen, a precursor or a large ligand, or was on Mo or a silicide.", "In all 26 whole reactions that were checked against tabulated enthalpies (of metal halides, carbonyls and RuO₄), all four methods put the way from the gaseous precursor to the film too far uphill, by a mean 1.6 to 1.9 eV a molecule (47% to 57% of the mean size). Their spread doesn't show this error, and how it's shared among the steps is unknown.", "That check is of clean faces. Among spectators only two values were checked, water's binding among O on Ru and CO's barrier to burning among O on Rh (with 0.44 of a layer, against the measured 0.5), and the mean absolute error was 0.18 eV (20% of the mean size) in rev-vdW-DF2, 0.33 (37%) in r²SCAN+rVV10, 0.18 (21%) in optB88-vdW and 0.27 (30%) in RPBE. These are too few for a pass.", "A lower arrangement may exist. A fragment that is no step's reactant has seldom had such a start.", "Of 161 random states and tops on covered faces, a search twice as long from another seed found one lower by over 0.1 eV for 29 (18%), by 1.12 eV at most, and only a higher one for 25. It found one for 1 of the 2 that had none.", "In 14 random cases with no spin in the narrower cells, VASP's r²SCAN+rVV10 gave the saddles' heights over their two ends within 0.008 eV of this program's on average (1.0% of their mean size), and 0.04 eV at worst."], "outcome": "The top is a saddle that was converged on DFT's forces, with a negative curvature along its mode. DFT relaxations from its two sides gave the structures before and after it. Those could stop at 0.05 eV/Å, so either may be a shelf and no true minimum.", "top_above_the_reactants_eV": {"covered": {"rev-vdW-DF2": 1.64, "r²SCAN+rVV10": 1.67, "optB88-vdW": 1.66, "RPBE": 1.79, "range": "0.15 eV, 9% of their mean size (0.03 eV without RPBE)"}}, "top_above_the_free_molecule_eV": {"covered": {"rev-vdW-DF2": 0.01, "r²SCAN+rVV10": -0.38, "optB88-vdW": 0.11, "RPBE": 3.12, "range": "3.50 eV, 387% of their mean size (0.49 eV without RPBE)", "signs": "differ"}, "clean": {"rev-vdW-DF2": -2.42, "r²SCAN+rVV10": -2.91, "optB88-vdW": -2.31, "RPBE": 0.18}}, "rise_of_the_top_from_the_clean_face_eV": {"rev-vdW-DF2": 2.43, "r²SCAN+rVV10": 2.53, "optB88-vdW": 2.42, "RPBE": 2.94, "range": "0.52 eV, 20% of their mean size (0.11 eV without RPBE)", "signs": "agree"}, "entrance": "PET-MAD pressed the molecule through the layer onto the slab and lifted it off in several ways, and DFT relaxed only the highest point of the lowest one or two, with the height of its centre held and springs that keep its bonds from stretching far, which can raise it. A point whose layer then moved by over 0.8 Å is passed over, so the easiest way in may be lower. It lay 3.9 Å from the slab, and at -0.23 eV against the free molecule in rev-vdW-DF2. So no clear barrier over the gas was seen, but the potential may hide one further in.", "rates": {"about": "By transition-state theory, at kT/h over the highest in free energy of the top and the two sides, with no tunnelling, diffusion or count of equivalent paths. Where two fragments meet, a constant is per site, and is to be multiplied by both coverages. The adsorbate's atoms vibrate harmonically on a rigid slab, with imaginary modes and those under 50 cm⁻¹ raised to that, which understates the entropy of what is loosely bound. They leave out the layer's own vibrations and the entropy of its arrangements. The products apart have no energy here, so no rise to them is counted.", "°C": [200, 300, 400], "forward": {"rev-vdW-DF2_zero_point_change_to_the_top_eV": -0.07, "rev-vdW-DF2_prefactor_over_the_top_at_300_°C_per_s": "5.7e+12", "log10_rate_constant_per_s": {"rev-vdW-DF2": [-4.1, -1.1, 1.0], "r²SCAN+rVV10": [-4.4, -1.4, 0.8], "optB88-vdW": [-4.3, -1.3, 0.8], "RPBE": [-5.7, -2.4, -0.1], "range": [1.6, 1.3, 1.1], "range_without_RPBE": [0.3, 0.3, 0.2]}}, "from_the_gas": {"about": "Of an ideal gas that is trapped at every collision, and then either leaves or takes this step, on 15 sites a nm². It assumes a free way to where the path begins, which may be a ready hole in the layer, so the real chance may be orders of magnitude lower.", "collisions_per_site_and_s_at_10_Pa": [5100.0, 4600.0, 4300.0], "log10_chance_per_collision_if_the_way_in_is_free": {"rev-vdW-DF2": [-7.1, -7.0, -7.0], "r²SCAN+rVV10": [-2.9, -3.6, -4.1], "optB88-vdW": [-8.2, -7.9, -7.7], "RPBE": [-40.2, -34.4, -30.3], "range": [37.3, 30.8, 26.2], "range_without_RPBE": [5.3, 4.3, 3.6]}}}, "in_rev-vdW-DF2": {"apart": {"Ru(C2H5)Cp(CO)2*": "Ru to 2 Ru; C to 1 Ru; C to 3 Ru; O to 1 Ru"}, "along_the_path": {"before": {"eV_against_the_top_on_the_structures_mesh": -1.38, "parting_Ru1–C2_Å": 2.18, "bonded": "Ru to 2 Ru; C to 1 Ru; C to 3 Ru; O to 1 Ru"}, "top": {"eV_against_the_top_on_the_structures_mesh": 0.0, "parting_Ru1–C2_Å": 2.8, "bonded": "Ru to 2 Ru; C to 1 Ru (×2); C to 3 Ru; O to 1 Ru"}, "after": {"eV_against_the_top_on_the_structures_mesh": -0.22, "parting_Ru1–C2_Å": 3.3, "bonded": "Ru to 2 Ru; C to 1 Ru (×2); C to 3 Ru; O to 1 Ru"}}, "at_the_top": {"bonds_to_the_slab_Å": {"Ru1–Ru(s)": [2.61, 2.81], "C2–Ru(s)": [2.46], "C19–Ru(s)": [1.98], "C21–Ru(s)": [2.12, 2.14, 2.3], "O22–Ru(s)": [2.22]}, "own_bonds_Å": {"C2–C5": 1.51, "Ru1–C9": 2.25, "Ru1–C11": 2.22, "C9–C11": 1.42, "Ru1–C13": 2.22, "C11–C13": 1.44, "Ru1–C15": 2.27, "C13–C15": 1.42, "Ru1–C17": 2.22, "C9–C17": 1.44, "C15–C17": 1.43, "Ru1–C19": 2.06, "C19–O20": 1.2, "Ru1–C21": 2.0, "C21–O22": 1.27}, "bader_charge_e": -0.99, "bader_charges_e": {"Ru1": 0.61, "C2": -0.16, "C5": 0.03, "C9": -0.1, "C11": -0.1, "C13": -0.1, "C15": -0.09, "C17": -0.11, "C19": 0.68, "O20": -1.17, "C21": 0.34, "O22": -1.1}, "work_function_eV": {"the_layer_alone": 3.31, "with_it": 3.47}, "wavenumbers_cm-1": "208i 52 63 83 93 121 136 141 162 184 200 213 234 236 288 309 316 326 357 406 418 447 458 494 512 520 561 566 763 779 803 808 811 850 861 866 930 977 989 998 1031 1046 1083 1101 1192 1239 1333 1338 1342 1345 1393 1394 1410 1421 1439 1678 2882 2953 2990 3019 3036 3115 3128 3133 3147 3154", "to_the_nearest_spectators_Å": ["H16–H(l) 2.04", "O20–H(l) 2.08", "O22–H(l) 2.13"], "structure_Å": "Ru1 0.00 0.00 2.35; C2 2.48 -1.31 2.35; H3 2.53 -0.37 2.91; H4 3.38 -1.37 1.73; C5 2.29 -2.50 3.26; H6 2.12 -3.44 2.72; H7 1.46 -2.37 3.96; H8 3.21 -2.63 3.87; C9 -0.73 1.60 3.76; H10 -0.44 2.64 3.68; C11 -0.03 0.60 4.49; H12 0.87 0.74 5.08; C13 -0.76 -0.64 4.33; H14 -0.50 -1.60 4.77; C15 -1.90 -0.39 3.52; H16 -2.63 -1.14 3.21; C17 -1.85 0.98 3.10; H18 -2.54 1.49 2.43; C19 -0.05 -1.90 1.57; O20 -0.49 -2.93 2.02; C21 1.39 0.87 1.20; O22 2.46 1.54 1.33; Ru(s) -0.22 1.47 -0.04; Ru(s) 1.18 -1.05 0.28; Ru(s) 2.32 1.28 -0.87; H(l) -3.88 -0.47 1.75; H(l) -2.53 -2.89 1.61; H(l) 4.35 2.39 0.87"}}, "notes": ["Ru(C2H5)Cp(CO)2* is bound differently on the clean face (Ru to 4 Ru; C to 1 Ru (×4); O to 1 Ru (×2); C to 3 Ru), so the two faces' values are of unlike states.", "In RPBE the reactant lies above the free molecule at this structure, so barriers and rates from that state mean little there."], "run_times": ["a search for a fragment's layers with the learned potential PET-MAD (170 atoms): 4,888 s on 16 vCPUs (AMD EPYC).", "anneals by molecular dynamics, and relaxations with a learned potential, and not DFT (130 atoms): 36 s on one shared H100.", "relaxations with a learned potential, and not DFT (130 atoms): 1 s on one shared H100.", "rev-vdW-DF2 relaxation of a slab in our DFT code, 4 runs (130 atoms): 143 to 229 s each on 16 vCPUs (AMD EPYC).", "rev-vdW-DF2 single point on a slab in our DFT code, with a search for lower electronic states, 4 runs (130 to 152 atoms): 70 to 744 s each on 16 vCPUs (AMD EPYC).", "a search for a fragment's poses with the learned potential PET-MAD (122 atoms): 2,779 s on 16 vCPUs (AMD EPYC).", "a search for a step's saddles with the learned potential PET-MAD, 2 runs (122 to 152 atoms): 2,183 to 2,915 s each on 16 vCPUs (AMD EPYC).", "a search for a fragment's poses among spectators with the learned potential PET-MAD (152 atoms): 1,958 s on 16 vCPUs (AMD EPYC).", "rev-vdW-DF2 search for a saddle and its ends in our DFT code, with the learned potential PET-MAD choosing the steps (152 atoms): 1,715 s on 16 vCPUs (AMD EPYC).", "r²SCAN+rVV10 single point on a slab in our DFT code, with a search for lower electronic states, 2 runs (130 to 152 atoms): 391 to 485 s each on 16 vCPUs (AMD EPYC, Intel Xeon).", "optB88-vdW single point on a slab in our DFT code, with a search for lower electronic states, 2 runs (130 to 152 atoms): 79 to 94 s each on 16 vCPUs (AMD EPYC).", "RPBE single point on a slab in our DFT code, with a search for lower electronic states, 2 runs (130 to 152 atoms): 73 to 86 s each on 16 vCPUs (AMD EPYC, Intel Xeon).", "rev-vdW-DF2 force constants of an adsorbate by finite differences in our DFT code, 4 runs (152 atoms): 1,590 to 2,768 s each on 16 vCPUs (AMD EPYC, Intel Xeon)."]}